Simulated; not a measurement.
{"material": "TaGe₂ on Ga₂AsP(110)", "family": "semiconductors under one contact", "design": {"semiconductor": "Ga2AsP", "face": "(110)", "contact": "TaGe2"}, "name": "TaGe₂ on Ga₂AsP(110)", "semiconductor": "Ga2AsP", "semiconductor_face": "(110)", "contact": "TaGe2", "contact_structure": "CrSi₂ type", "contact_space_group": "P6_222", "spin": "none, so any magnetic order is left out", "terminating_element": null, "segregated_element": null, "method": "Periodic cells of alternating semiconductor and contact, each with two interfaces and its own orientation of the contact, which takes the strain. The learned potential PET-MAD chose each cell's endings and arrangement. Our DFT code then relaxed all but the semiconductor's middle in r²SCAN (PAW, 480 eV). A barrier joins r²SCAN's Fermi level to the bulk's HSE06 band edges through the electrostatic potential in that middle, with spin–orbit coupling in the valence edge. It and the interface energy are means of the cell's two interfaces. The interface energy is against the bulk semiconductor and the strained contact, whose strain energy is the learned potential's, at the chemical potentials given, which are in the middle of any range that is left free, and against the pure element for any added atoms. That with no reservoir has each cell at the potentials that favour it least, of those that the two crystals allow with the difference between the two mixed elements held as given. A relaxation has settled once its forces are under 0.12 eV/Å and the next step promises under 0.03 eV, or once they are under 0.35 eV/Å and two steps have gained under 0.03 eV.", "check_against_measurements": {"summary": "The calculated electron barriers were compared with 84 published values, for cleanly laid metals and a few silicides on 16 semiconductors, and their difference between two semiconductors under one contact was 0.42 eV off (root mean square), or 0.38 eV without two partly finished cases. Diamond, SiC, GaN and ZnO were then set aside, as their barriers had been 0.6 to 1.2 eV off in separate checks of changing the contact, and on the other eleven it was 0.30 eV off, against 0.58 eV for predicting none, with barriers that were 0.16 eV too low on average, and nearly 0.4 eV on ZnS, ZnTe and CdTe. The difference between two contacts on one III–V crystal was worse than predicting none, and so was that between two nitrides or other such compounds on Si or Ge. On Ge, counting a later comparison, six of the seven contacts that were calculated under 0.35 eV measure 0.49 to 0.60. The ordered alloys, InAs, GaSb, AlSb, AlP, BP, BAs, BeTe, CdSe, the polar faces of CdS, compound contacts on any of these but Si and Ge, hole barriers, interface energies and the effect of changing the face are unchecked.", "properties": {"electron barrier": {"bar": "missed, with an error in a change of 0.42 eV, against a bar of 0.40 and 1.50 for predicting no change, once two partly finished cases are counted", "least_change_taken_as_resolved": "0.45 eV"}}, "failed": {"a barrier's change between two contacts on one III–V crystal": "an error in a change of 0.22 eV, against a bar of 0.40 and 0.17 for predicting no change", "a barrier's change between two nitrides or other such compounds on Si or Ge": "an error in a change of 0.36 eV, against a bar of 0.40 and 0.26 for predicting no change"}}, "notes": ["with one cell, the barrier is that of the arrangement found, and another search could give a different one", "arsenic's chemical potential is against its layers as r²SCAN relaxed them, which lie much further apart than in grey arsenic", "every interface is clean and at 0 K; the search lets the outer 3 to 4 Å of each crystal mix, which for a reactive metal can take up most or all of the contact, as that may be only 11 Å thick", "the search is short and can miss the lowest arrangement, and the barriers have no image lowering or band bending", "the k-mesh is shifted to leave out the zone's centre, so states at a band's very edge aren't sampled; a negative barrier means that the Fermi level lies in the band, and its size is rough", "VASP supplied the band edges' small steps from the k-mesh to the true extrema, and the spin–orbit shift", "the two mixed elements' chemical potentials differ as the energies of formation of GaAs and GaP do, or as nearly as the contact allows", "Ga₂AsP is an ordered crystal, which stands for the alloy with equal parts"], "electron_barrier_eV": 0.79, "hole_barrier_eV": 1.01, "hse06_band_gap_eV": 1.81, "interface_energy_J_per_m2": 1.06, "interface_energy_with_no_reservoir_J_per_m2": 1.22, "values_are": "means over the cells", "cells_without_a_result": 0, "barrier_standard_error_eV": 0.14, "barrier_standard_error_is": "from the 0.14 eV by which such a contact's cells usually scatter", "chemical_potentials_against_the_elements_eV": {"Ga": -0.44, "As": -0.44, "P": -0.59, "Ta": -0.3, "Ge": -0.15}, "cells": [{"contact_face": "(10-10)", "contact_strains_percent": [1.0, -3.1], "area_angstrom2": 65.6, "formula": "As21Ga40Ge38P20Ta22", "electron_barrier_eV": 0.79, "hole_barrier_eV": 1.01, "interface_energy_J_per_m2": 1.06, "rough_electron_barriers_at_the_semiconductors_upper_and_lower_faces_from_the_field_in_its_middle_eV": [0.85, 0.74], "k_mesh": [4, 4, 1], "largest_force_eV_per_angstrom": 0.106, "relaxation_settled": true, "thickest_mixed_layer_angstrom": 0.0, "contact_atoms": 60, "contact_atoms_over_3.6_angstrom_from_the_semiconductors": 41, "structure_from_the_learned_potential": {"lattice_angstrom": [[3.93, 5.561, 0.0], [-7.861, 5.561, 0.0], [3.689, -2.797, 41.29]], "species": ["Ta", "Ta", "Ge", "Ge", "Ge", "Ge", "Ge", "Ge", "Ta", "Ta", "Ta", "Ta", "Ge", "Ge", "As", "Ga", "As", "Ga", "Ga", "As", "Ga", "P", "Ga", "P", "P", "Ga", "Ga", "Ga", "Ga", "As", "As", "As", "Ga", "P", "Ga", "P", "Ga", "P", "As", "Ga", "As", "Ga", "As", "Ga", "Ga", "P", "Ga", "P", "Ga", "P", "As", "Ga", "As", "Ga", "As", "Ga", "Ga", "P", "Ga", "P", "Ga", "P", "As", "Ga", "As", "Ga", "As", "Ga", "Ga", "P", "Ga", "P", "Ga", "P", "As", "As", "As", "Ga", "Ga", "Ga", "Ga", "P", "P", "Ga", "Ga", "P", "Ga", "Ga", "As", "As", "Ga", "As", "P", "P", "Ga", "Ta", "Ta", "Ta", "Ta", "Ge", "Ge", "Ge", "Ge", "Ge", "Ge", "Ta", "Ta", "Ge", "Ge", "Ge", "Ge", "Ge", "Ge", "Ta", "Ta", "Ta", "Ta", "Ge", "Ge", "Ge", "Ge", "Ge", "Ge", "Ta", "Ta", "Ge", "Ge", "Ge", "Ge", "Ge", "Ge", "Ta", "Ta", "Ta", "Ta", "Ge", "Ge", "Ge", "Ge", "Ge", "Ge"], "cartesian_positions_angstrom": [[0.075, 2.663, -16.167], [-3.843, 5.482, -16.096], [0.36, 5.232, -15.529], [3.74, 5.671, -15.335], [-3.571, 8.034, -15.288], [-0.156, 8.514, -15.241], [-5.829, 6.839, -14.782], [-1.854, 4.066, -14.651], [1.79, 7.031, -14.14], [-1.525, 6.585, -14.126], [2.238, 3.925, -14.02], [-2.165, 9.826, -13.967], [0.119, 2.53, -13.255], [-3.845, 5.815, -13.128], [0.317, 5.458, -12.497], [-5.298, 7.63, -12.02], [-3.922, 9.855, -11.991], [-2.216, 7.908, -11.884], [-2.401, 2.429, -11.77], [-4.208, 4.028, -11.545], [0.041, 5.697, -9.95], [-5.899, 6.947, -9.832], [-3.932, 11.169, -9.886], [-2.029, 6.879, -9.766], [2.014, 6.999, -9.706], [-4.002, 5.557, -9.658], [-5.896, 8.331, -7.882], [-1.983, 8.256, -7.828], [-1.924, 2.765, -7.772], [0.015, 4.209, -7.971], [-3.914, 9.733, -7.905], [-3.941, 4.106, -7.758], [-3.947, 5.616, -5.863], [-1.972, 6.925, -5.878], [0.013, 0.037, -5.906], [-5.902, 6.968, -5.918], [0.012, 5.6, -5.929], [1.985, 6.938, -5.872], [-3.93, 4.171, -3.931], [-1.965, 8.293, -3.931], [-3.93, 9.732, -3.931], [-5.896, 8.293, -3.931], [0.0, 4.171, -3.931], [-1.965, 2.732, -3.931], [-3.93, 5.61, -1.965], [-1.965, 6.951, -1.965], [0.0, 0.049, -1.965], [-5.896, 6.951, -1.965], [0.0, 5.61, -1.965], [1.965, 6.951, -1.965], [-3.93, 4.171, 0.0], [-1.965, 8.293, 0.0], [-3.93, 9.732, 0.0], [-5.896, 8.293, 0.0], [0.0, 4.171, 0.0], [-1.965, 2.732, 0.0], [-3.93, 5.61, 1.965], [-1.965, 6.951, 1.965], [0.0, 0.049, 1.965], [-5.896, 6.951, 1.965], [0.0, 5.61, 1.965], [1.965, 6.951, 1.965], [-3.93, 4.171, 3.931], [-1.965, 8.293, 3.931], [-3.93, 9.732, 3.931], [-5.896, 8.293, 3.931], [0.0, 4.171, 3.931], [-1.965, 2.732, 3.931], [-3.947, 5.611, 5.885], [-1.971, 6.927, 5.858], [0.0, 0.033, 5.919], [-5.906, 6.959, 5.927], [-0.0, 5.592, 5.906], [1.964, 6.929, 5.861], [-3.941, 4.158, 7.847], [-0.016, 4.178, 7.914], [-3.926, 9.71, 7.926], [-1.959, 2.726, 7.776], [-1.966, 8.276, 7.779], [-5.921, 8.298, 7.906], [-3.974, 5.668, 9.761], [1.965, 6.905, 9.694], [-1.982, 6.937, 9.717], [-3.921, 11.158, 9.906], [0.006, 5.562, 9.948], [-5.91, 6.983, 9.932], [-1.926, 2.82, 11.482], [-2.065, 8.39, 11.566], [-3.976, 4.152, 11.684], [0.038, 4.155, 12.011], [-5.861, 8.25, 11.984], [-3.996, 9.875, 12.133], [-1.803, 6.716, 13.176], [1.637, 7.015, 13.299], [-3.946, 5.485, 13.748], [0.09, 5.423, 14.399], [-3.7, 8.033, 14.395], [3.334, 5.665, 14.459], [-0.381, 8.324, 14.496], [-6.223, 7.023, 14.468], [-1.997, 3.932, 15.028], [-2.358, 9.995, 15.51], [2.008, 3.757, 15.557], [-1.802, 6.579, 15.939], [1.513, 7.092, 15.966], [-4.086, 5.442, 16.546], [-0.142, 2.692, 16.619], [-3.793, 8.079, 17.142], [3.512, 5.616, 17.196], [-0.503, 8.468, 17.264], [0.179, 5.232, 17.288], [-2.131, 4.071, 17.904], [-6.027, 6.839, 17.848], [1.474, 7.059, 18.751], [-2.457, 9.827, 18.721], [-1.784, 6.637, 18.742], [2.148, 3.85, 18.729], [-0.15, 2.661, 19.435], [-4.087, 5.455, 19.421], [0.178, 5.198, 20.167], [-3.754, 7.976, 20.12], [-0.492, 8.482, 20.166], [3.441, 5.703, 20.146], [-2.124, 4.058, 20.862], [-6.049, 6.847, 20.836], [-1.812, 6.62, 21.566], [2.123, 3.846, 21.548], [1.5, 7.057, 21.574], [-2.437, 9.838, 21.534], [-4.092, 5.449, 22.247], [-0.148, 2.673, 22.26], [-0.483, 8.45, 23.016], [3.438, 5.677, 22.989], [-3.76, 8.006, 22.971], [0.18, 5.23, 23.026], [-2.112, 4.042, 23.781], [-6.066, 6.854, 23.79], [-1.765, 6.596, 24.462], [2.159, 3.856, 24.447], [-2.476, 9.87, 24.404], [1.48, 7.046, 24.493]]}, "structure_relaxed_in_r2scan": {"lattice_angstrom": [[3.93, 5.561, 0.0], [-7.861, 5.561, 0.0], [3.667, -2.803, 41.307]], "species": ["Ta", "Ta", "Ge", "Ge", "Ge", "Ge", "Ge", "Ge", "Ta", "Ta", "Ta", "Ta", "Ge", "Ge", "As", "Ga", "As", "Ga", "Ga", "As", "Ga", "P", "Ga", "P", "P", "Ga", "Ga", "Ga", "Ga", "As", "As", "As", "Ga", "P", "Ga", "P", "Ga", "P", "As", "Ga", "As", "Ga", "As", "Ga", "Ga", "P", "Ga", "P", "Ga", "P", "As", "Ga", "As", "Ga", "As", "Ga", "Ga", "P", "Ga", "P", "Ga", "P", "As", "Ga", "As", "Ga", "As", "Ga", "Ga", "P", "Ga", "P", "Ga", "P", "As", "As", "As", "Ga", "Ga", "Ga", "Ga", "P", "P", "Ga", "Ga", "P", "Ga", "Ga", "As", "As", "Ga", "As", "P", "P", "Ga", "Ta", "Ta", "Ta", "Ta", "Ge", "Ge", "Ge", "Ge", "Ge", "Ge", "Ta", "Ta", "Ge", "Ge", "Ge", "Ge", "Ge", "Ge", "Ta", "Ta", "Ta", "Ta", "Ge", "Ge", "Ge", "Ge", "Ge", "Ge", "Ta", "Ta", "Ge", "Ge", "Ge", "Ge", "Ge", "Ge", "Ta", "Ta", "Ta", "Ta", "Ge", "Ge", "Ge", "Ge", "Ge", "Ge"], "cartesian_positions_angstrom": [[0.11, 2.682, -16.134], [-3.81, 5.494, -16.077], [0.356, 5.242, -15.515], [3.75, 5.688, -15.304], [-3.562, 8.054, -15.311], [-0.13, 8.509, -15.262], [-5.81, 6.842, -14.761], [-1.858, 4.068, -14.674], [1.769, 6.987, -14.098], [-1.523, 6.629, -14.119], [2.267, 3.942, -14.025], [-2.146, 9.788, -13.96], [0.08, 2.635, -13.226], [-3.792, 5.804, -13.114], [0.254, 5.351, -12.51], [-5.357, 7.612, -12.028], [-3.899, 9.802, -11.976], [-2.159, 7.928, -11.843], [-2.398, 2.464, -11.766], [-4.19, 4.062, -11.499], [0.033, 5.637, -9.975], [-5.915, 6.942, -9.821], [-3.944, 11.157, -9.891], [-2.01, 6.877, -9.759], [1.99, 6.974, -9.719], [-4.002, 5.588, -9.641], [-5.91, 8.329, -7.882], [-1.983, 8.26, -7.836], [-1.934, 2.744, -7.794], [0.0, 4.203, -7.953], [-3.923, 9.729, -7.902], [-3.94, 4.11, -7.755], [-3.946, 5.618, -5.866], [-1.972, 6.935, -5.878], [0.008, 0.034, -5.913], [-5.903, 6.968, -5.916], [0.006, 5.604, -5.93], [1.981, 6.942, -5.872], [-3.93, 4.171, -3.931], [-1.965, 8.293, -3.931], [-3.93, 9.732, -3.931], [-5.896, 8.293, -3.931], [0.0, 4.171, -3.931], [-1.965, 2.732, -3.931], [-3.93, 5.61, -1.965], [-1.965, 6.951, -1.965], [0.0, 0.049, -1.965], [-5.896, 6.951, -1.965], [0.0, 5.61, -1.965], [1.965, 6.951, -1.965], [-3.93, 4.171, 0.0], [-1.965, 8.293, 0.0], [-3.93, 9.732, 0.0], [-5.896, 8.293, 0.0], [0.0, 4.171, 0.0], [-1.965, 2.732, 0.0], [-3.93, 5.61, 1.965], [-1.965, 6.951, 1.965], [0.0, 0.049, 1.965], [-5.896, 6.951, 1.965], [0.0, 5.61, 1.965], [1.965, 6.951, 1.965], [-3.93, 4.171, 3.931], [-1.965, 8.293, 3.931], [-3.93, 9.732, 3.931], [-5.896, 8.293, 3.931], [0.0, 4.171, 3.931], [-1.965, 2.732, 3.931], [-3.945, 5.605, 5.895], [-1.967, 6.925, 5.841], [-0.001, 0.029, 5.927], [-5.905, 6.959, 5.926], [0.0, 5.589, 5.913], [1.965, 6.93, 5.851], [-3.936, 4.153, 7.847], [-0.019, 4.184, 7.914], [-3.927, 9.706, 7.919], [-1.956, 2.717, 7.772], [-1.965, 8.271, 7.762], [-5.927, 8.296, 7.915], [-3.976, 5.676, 9.763], [1.972, 6.904, 9.677], [-1.98, 6.942, 9.689], [-3.931, 11.138, 9.914], [0.012, 5.568, 9.959], [-5.921, 6.969, 9.922], [-1.909, 2.817, 11.47], [-2.076, 8.379, 11.544], [-3.971, 4.155, 11.675], [0.047, 4.16, 12.005], [-5.848, 8.237, 11.989], [-3.994, 9.883, 12.143], [-1.792, 6.759, 13.167], [1.677, 7.059, 13.288], [-3.867, 5.484, 13.714], [0.13, 5.45, 14.402], [-3.682, 8.019, 14.444], [3.307, 5.691, 14.491], [-0.389, 8.344, 14.51], [-6.221, 7.025, 14.624], [-1.951, 3.936, 15.018], [-2.381, 9.974, 15.548], [2.022, 3.794, 15.588], [-1.781, 6.59, 15.937], [1.517, 7.121, 15.965], [-4.091, 5.503, 16.496], [-0.135, 2.678, 16.657], [-3.792, 8.113, 17.171], [3.525, 5.612, 17.215], [-0.496, 8.502, 17.27], [0.183, 5.255, 17.277], [-2.129, 4.085, 17.888], [-6.026, 6.84, 17.85], [1.493, 7.089, 18.749], [-2.448, 9.838, 18.726], [-1.806, 6.643, 18.736], [2.131, 3.849, 18.72], [-0.147, 2.675, 19.466], [-4.092, 5.472, 19.46], [0.171, 5.216, 20.171], [-3.748, 7.998, 20.141], [-0.493, 8.49, 20.173], [3.428, 5.703, 20.164], [-2.123, 4.063, 20.884], [-6.043, 6.858, 20.852], [-1.82, 6.641, 21.577], [2.125, 3.86, 21.564], [1.499, 7.067, 21.591], [-2.436, 9.844, 21.567], [-4.088, 5.453, 22.268], [-0.15, 2.68, 22.264], [-0.48, 8.453, 23.039], [3.435, 5.69, 23.019], [-3.766, 8.012, 22.996], [0.178, 5.232, 23.031], [-2.119, 4.055, 23.79], [-6.062, 6.86, 23.811], [-1.758, 6.609, 24.505], [2.143, 3.87, 24.473], [-2.478, 9.872, 24.461], [1.472, 7.063, 24.527]]}}], "notes_on_the_results": {"notes": ["the search could add or remove atoms at the chemical potentials given, as if from a reservoir, and the interface energy includes what that gained; had the two crystals been their only source, with pure elements left over or the alloy's proportions shifted, the same cells would give 1.22 J/m², or less if those elements reacted in turn"]}, "run_times": ["structure search with the learned potential PET-MAD (141 atoms): 816 s on 16 vCPUs (AMD EPYC).", "r²SCAN relaxation in our DFT code (141 atoms): 309 s on 16 vCPUs (AMD EPYC).", "r²SCAN single point in our DFT code (141 atoms): 1,032 s on 16 vCPUs (AMD EPYC)."]}